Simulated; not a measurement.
{"formula": "KTaO3", "space_group": "Pm-3m", "property": "the electronic and static permittivities, Born charges and optical vibrations at Γ", "method": {"name": "the dielectric response, starting from the crystal as relaxed in HSE06", "program": "our DFT code", "run_in": "HSE06", "as_run": ["Our DFT code calculated the response to a field and the vibrations at Γ by perturbation theory in HSE06, for the relaxed crystal."], "by_quantity": ["birefringence: HSE06, of the electrons alone, at long wavelengths; in size", "refractive index: HSE06, of the electrons alone, at long wavelengths"], "in_general": "Perturbation theory gives the electronic permittivity and, except in most magnets, the Born charges. Where it can't take the ground state's functional, another stands in. Harmonic vibrations give the ions' part. Against measurements, r²SCAN's electronic permittivity was typically 5% off (HSE06's 2%), at worst 31% high or 66% low, and the top frequency 3%. Across 120 crystals, r²SCAN's static permittivity was typically 4% off below 20, and 21% above. Our DFT code gives the electrons' response and force constants. A repeat uses VASP. Our own scripts take slopes where runs give only forces or Berry phases, impose symmetry and sum rules, find the modes, and apply Gonze and Lee's formulas."}, "notes": ["Our DFT code calculated the response to a field and the vibrations at Γ by perturbation theory in HSE06, for the relaxed crystal."], "caution": "Some of these results are doubtful; see the notes after them.", "values": {"electronic_permittivity": 4.53, "static_permittivity": null, "refractive_index": 2.128, "birefringence": 0, "lowest_optical_vibration_at_Γ_in_cm⁻¹": -66, "highest_vibration_at_Γ_without_the_longitudinal_shift_in_cm⁻¹": 528, "highest_vibration_at_Γ_with_the_longitudinal_shift_in_cm⁻¹": 806}, "structure": {"cell": {"a": 3.986}, "sites": [["K", "1a", 0, 0, 0], ["Ta", "1b", 0.5, 0.5, 0.5], ["O", "3c", 0, 0.5, 0.5]], "relaxed_in": "HSE06", "starting_structure": "a measured one from the Crystallography Open Database"}, "notes_on_the_results": {"notes": ["Electronic permittivity ε∞, with the ions held: 4.53. Well below the gap and above the vibrations, the mean gives a refractive index of 2.128.", "Born charges in e, as means over directions: K +1.15, Ta +8.39, O −3.18 (principal values −6.26, −1.64 and −1.64).", "The static permittivity is too unsure to count as a result. A vibration at Γ is imaginary, at 66i cm⁻¹, so in HSE06 the crystal would distort, unless zero-point motion or heat holds it. The ions' response holds only at a minimum. Moving the atoms along the vibration at 66i cm⁻¹ would lower the space group to P4mm, R3m or Amm2, or further, depending on how its components are combined. From the electrons and the real vibrations alone, the static permittivity would be 11.3.", "Optical vibrations at Γ, without the longitudinal shift, in cm⁻¹: 66i* (×3), 189* (×3), 276 (×3), 528* (×3). Those marked * are infrared-active. The lowest one's kinetic energy is 71% O and 26% Ta, and the highest one's 100% O. With the field that a long polar wave brings, the highest frequency in any direction is 806 cm⁻¹, and that vibration's kinetic energy is 92% O."], "on_the_method": {"caveats": ["The static permittivity is too unsure to count as a result. A vibration at Γ is imaginary, at 66i cm⁻¹, so in HSE06 the crystal would distort, unless zero-point motion or heat holds it."]}}, "run_times": {"this_calculation": ["Our DFT code, HSE06 DFPT Γ-point phonons with their ground state (5 atoms, 128 k-points): 65 s on 16 vCPUs (Intel Xeon).", "Our DFT code, HSE06 single point (5 atoms, 54 k-points): 4 s on 16 vCPUs (AMD EPYC).", "Our DFT code, HSE06 DFPT permittivity and Born charges with their ground state (5 atoms, 54 k-points, 96-point k-mesh for the field's response in a reduced basis, 3×3×3 k-mesh for the exact exchange in that response): 2.4 min on 16 vCPUs (Intel Xeon).", "Together these used 57 vCPU-minutes."]}}